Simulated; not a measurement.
{"formula": "CoMnTe", "space_group": "Cmcm", "property": "magnetic ordering temperature, exchange couplings and magnons", "method": {"name": "r²SCAN linear response, with a classical Monte Carlo", "program": "The DFT code and UppASD 6.0.2"}, "notes": ["These values belong to the calculated collinear order, which may well not be the real one, and another order would have others.", "The spins are turned slightly, with all the electrons free to relax, and the energy is mapped on E = −Σ J e·e over pairs of unit vectors, so a positive J favours parallel spins.", "The model leaves out anisotropy, which can hold a collinear order against a small gain.", "The Curie–Weiss temperature is much rougher than an ordering temperature, and can have the wrong sign where couplings compete.", "A coupling's neighbours are the number of such pairs that an atom of its first site has, on average.", "The values leave out spin–orbit coupling.", "The remaining notes are on the crystal's structure and ground state.", "r²SCAN+rVV10 can give a metal moments that are too large, or that the real one lacks, and can choose the wrong order.", "r²SCAN's large moments on Mn made several metals' volumes over 5% too large in our tests."], "caution": "Some of these results are doubtful; see the notes after them.", "structure": {"cell": {"a": 3.492, "b": 17.252, "c": 3.789}, "sites": [["Co", "4c", 0, 0.048, 0.25], ["Mn", "4c", 0, 0.4442, 0.25], ["Te", "4c", 0, 0.6616, 0.25]], "relaxed_in": "r²SCAN+rVV10", "starting_structure": "a calculated one from the Alexandria database"}, "values": {"neel_temperature_K": null, "mean_field_temperature_K": null, "curie_weiss_temperature_K": -1240, "model_keeps_the_order": false, "magnon_bandwidth_meV": null, "mean_spins_with_what_they_induce_μB": {"Co": 0.89, "Mn": 3.47}, "chief_couplings": [{"pair": "Co–Mn", "distance_Å": 2.5, "neighbours": 2, "spins": "opposed", "J_meV": -22.6}, {"pair": "Co–Mn", "distance_Å": 2.58, "neighbours": 4, "spins": "parallel", "J_meV": 3.2}, {"pair": "Co–Mn", "distance_Å": 9.38, "neighbours": 4, "spins": "opposed", "J_meV": 0.33}, {"pair": "Co–Mn", "distance_Å": 9.38, "neighbours": 4, "spins": "opposed", "J_meV": 0.19}, {"pair": "Co–Co", "distance_Å": 2.52, "neighbours": 2, "spins": "opposed", "J_meV": 36.9}, {"pair": "Co–Co", "distance_Å": 3.49, "neighbours": 2, "spins": "parallel", "J_meV": -2.3}, {"pair": "Mn–Mn", "distance_Å": 2.7, "neighbours": 2, "spins": "opposed", "J_meV": -66.5}, {"pair": "Mn–Mn", "distance_Å": 3.49, "neighbours": 2, "spins": "parallel", "J_meV": 5.7}, {"pair": "Mn–Mn", "distance_Å": 3.79, "neighbours": 2, "spins": "parallel", "J_meV": 18.3}, {"pair": "Mn–Mn", "distance_Å": 4.41, "neighbours": 4, "spins": "opposed", "J_meV": -53.8}, {"pair": "Mn–Mn", "distance_Å": 5.15, "neighbours": 4, "spins": "parallel", "J_meV": -17.9}, {"pair": "Mn–Mn", "distance_Å": 6.94, "neighbours": 4, "spins": "opposed", "J_meV": 4.5}]}, "ground_state": {"method": "r²SCAN+rVV10", "program": "dft", "energy_above_hull_meV_per_atom": 305, "magnetic_order": "antiferromagnetic", "kind_of_order_is_decided_in_this_method": false}, "notes_on_the_results": {"notes": ["With all its spins parallel, the crystal lies 21 meV per spin above this order in r²SCAN+rVV10, which is far less than in the model. So its spins don't follow the model, and none of these values can be relied on.", "In this calculation it is a metal.", "All of one atom's couplings add up to: Co −3.13, Mn +395 meV. In such a sum each counts as positive where it favours this order. The model fades them out between 12 and 24 Å, and each sum is of the faded ones, though the chief couplings are given whole. In the model, parallel spins lie 176 meV per spin above this order, with the structure held.", "Cooled in UppASD, the model ends in a spiral or canted state, 15 meV per spin below this order. That gain is 13.3% of the cooled state's energy. In that state the Co–Mn pairs at 2.50 Å that are opposed in this order have a mean cosine of −0.40, and the Co–Co pairs at 2.52 Å that are opposed in this order have a mean cosine of +0.67.", "In a classical Monte Carlo (UppASD) the cooled state orders at 762 K, against 1300 K in mean field. Since that state isn't the collinear order that was calculated, neither of its temperatures is given as a value. Couplings from small turns may not hold so far from the calculated order, so they suggest only that turning some spins would lower it. In one direction its order has next to no stiffness, since its layers or chains are hardly coupled or since couplings cancel, and a lone layer or chain of such spins never quite orders. So the Monte Carlo's figure is only an estimate: the temperature at which the order spreads across the finite sample that was simulated, or across one of its layers. Whether and where the real crystal orders would depend on its anisotropy and on quantum fluctuations, which are left out.", "The response is on a k-mesh of 360 points, with a smearing of 0.1 eV.", "A metal's distant couplings converge slowly. In our test on 142 metals of up to 16 atoms, by the force theorem, a k-mesh 1.5 times as fine, with the couplings faded out by 36 Å, changed the mean-field temperature by a median 1%. It changed those stiffnesses and magnon speeds that we would give as values by a median 3%, and one in ten by over 14%, and it reversed the order's stability against small turns in 9 of the metals.", "The remaining notes are on the crystal's structure and ground state.", "Started from a learned potential's guess instead, DFT relaxes the crystal into another form, with space group Cmcm and 19.49 Å³ per atom, which is 38 meV per atom lower.", "Another structure of this formula, one from the Materials Project in space group F-43m, lies 90 meV per atom below the crystal."]}, "run_times": {"this_property": ["r²SCAN single point (12 atoms, 64 k-points, spin-polarised, light settings): 16 s on 4 vCPUs (Intel Xeon).", "r²SCAN single point with exchange couplings (12 atoms, 360 k-points, spin-polarised): 17 min on 16 vCPUs (Intel Xeon).", "UppASD, classical Heisenberg Monte Carlo temperature scan with the model's ground state (8 spins and 8,112 couplings per cell, supercells of some thousands of spins): 26 min on 4 vCPUs (Intel Xeon).", "Together these used 6.4 vCPU-hours."]}}